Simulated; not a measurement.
{"formula": "InGeNbO6", "space_group": "P4_2nm", "property": "spin–orbit splittings at the band edges", "method": {"name": "r²SCAN with spin–orbit coupling", "program": "dft", "known_error": "In our tests on 11 semiconductors with no atom heavier than tellurium, r²SCAN's split-off energies were typically 5% under the measured ones (in Carrier and Wei, arXiv:cond-mat/0403409), while its gaps are usually too narrow, and its spin splittings have had only one test against measurement (Sakano et al., arXiv:1205.3005)."}, "notes": ["The bands, and so the gap, were made self-consistent with spin–orbit coupling, with no atom moved.", "The remaining notes are on the crystal's structure and ground state.", "The gap in r²SCAN is typically 20 to 30% too narrow, by our tests."], "structure": {"cell": {"a": 4.687, "c": 9.209}, "sites": [["In", "2a", 0, 0, 0], ["Ge", "2a", 0, 0, 0.3312], ["Nb", "2a", 0, 0, 0.6699], ["O", "4c", 0.1794, 0.1794, 0.4915], ["O", "4c", 0.1988, 0.1988, 0.1831], ["O", "4c", 0.2131, 0.2131, 0.8165]], "relaxed_in": "r²SCAN", "starting_structure": "a calculated one from the Alexandria database"}, "values": {"r²SCAN_gap_without_the_coupling_eV": 2.61, "r²SCAN_gap_with_the_coupling_eV": 2.61, "valence_top_at": "Γ", "conduction_bottom_at": "Γ", "valence_spin_splitting_meV": 0, "valence_spin_splitting_coefficient_α_eV_Å": "under 0.05", "conduction_spin_splitting_meV": 0, "conduction_spin_splitting_coefficient_α_eV_Å": "under 0.05"}, "ground_state": {"method": "r²SCAN", "program": "dft", "energy_above_hull_meV_per_atom": 67, "magnetic_order": "none"}, "notes_on_the_results": {"notes": ["Without the coupling, neither edge is a threefold level that lies clear of the other bands, so no split-off energy is given.", "Spins at the valence edge: the band's two branches lie within 1 meV of each other. Near Γ they have no splitting that is linear in k, or one with a coefficient under 0.05 eV Å.", "Spins at the conduction edge: the band's two branches lie within 1 meV of each other. Near Γ they have no splitting that is linear in k, or one with a coefficient under 0.05 eV Å. The fit gives about 0.013, which is too small to be resolved here."]}, "run_times": {"this_property": ["r²SCAN+SOC single point with band energies (18 atoms, 75 k-points, with a search for the band edges over many further k-points): 43 s on 16 vCPUs (AMD EPYC)."]}}